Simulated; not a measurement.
{"formula": "Sc8Fe2Pt", "space_group": "C2/m", "property": "plasma frequency and Fermi velocity", "method": {"name": "r²SCAN", "program": "The DFT code and BoltzTraP2 26.3.1", "known_error": "In our tests on 28 metals, its plasma frequencies missed the measured ones by 13% in the median and were mostly too high, most of all in the magnets Fe and FeSn, at 1.7 and 2.6 times the measured."}, "notes": ["BoltzTraP2 interpolated the bands from 355 irreducible k-points. The sums over the Fermi surface are at 300 K, without spin–orbit coupling. The plasma frequency is Drude's, unscreened. All electrons are taken to have one mean free path λ, which isn't calculated. Correlations that make electrons heavier are left out.", "These are the figures of the magnetic order that is given, and can change much with that order.", "The remaining notes are on the crystal's structure and ground state.", "r²SCAN puts the magnetic metals Cr, Fe and Co too low in energy beside many of their compounds, so one that has been made can seem unstable, most of all where that element is among its competing phases.", "r²SCAN can give a metal moments that are too large, or that the real one lacks, and can choose the wrong order."], "structure": {"cell": {"a": 7.98, "b": 11.799, "c": 5.044, "beta": 106.81}, "sites": [["Sc", "4g", 0, 0.2236, 0], ["Sc", "4i", 0.3675, 0, 0.1856], ["Sc", "8j", 0.1995, 0.1309, 0.595], ["Fe", "4h", 0, 0.3143, 0.5], ["Pt", "2a", 0, 0, 0]], "relaxed_in": "r²SCAN", "starting_structure": "a calculated one from the Alexandria database"}, "values": {"plasma_frequency_eV": 1.59, "rms_fermi_velocity_1e5_m_per_s": 1.59, "resistivity_times_mean_free_path_1e-16_ohm_m2": 33.2, "lowest_plasma_frequency_eV": 1.04, "highest_plasma_frequency_eV": 1.99, "resistivity_times_mean_free_path_along_best_axis_1e-16_ohm_m2": 21.6, "resistivity_times_mean_free_path_along_worst_axis_1e-16_ohm_m2": 68.8}, "ground_state": {"method": "r²SCAN", "program": "dft", "energy_above_hull_meV_per_atom": 167, "magnetic_order": "antiferromagnetic"}, "notes_on_the_results": {"notes": ["The plasma frequency is 1.99 eV along a, 1.60 along b and 1.04 normal to the ab plane, with a root mean square of 1.59. On their own k-mesh, these sums have 0.79 states per eV and atom at the Fermi level.", "The resistivity times λ is 21.6 × 10⁻¹⁶ Ω m² along a, 33.9 along b and 68.8 normal to the ab plane, with a harmonic mean of 33.2."]}, "run_times": {"this_property": ["r²SCAN single point with band energies, 5 runs (22 atoms, 245 k-points, spin-polarised): from 90 s (bands at 53 k-points) to 8.1 min (bands at 355 k-points) on 16 vCPUs, summing to 24 min.", "BoltzTraP2, band interpolation and Boltzmann transport, 3 runs (22 atoms, 24 bands): from 5 s (53 irreducible k-points) to 6 s (355 irreducible k-points) on 4 vCPUs (AMD EPYC), summing to 17 s.", "Together these used 6.5 vCPU-hours."]}}